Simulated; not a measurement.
{"formula": "Rh2HfAl", "space_group": "Fm-3m", "property": "a calculation that gave no result", "of": {"calculation": "the spins' linear response", "settings": {"transition": "Curie", "functional": "r2SCAN"}}, "method": {"name": "the spins' linear response, for the crystal as relaxed in r²SCAN", "program": "dft"}, "caution": "The crystal's structure or ground state is in some doubt; see the notes after the results.", "structure": {"cell": {"a": 6.262}, "sites": [["Rh", "8c", 0.25, 0.25, 0.25], ["Hf", "4a", 0, 0, 0], ["Al", "4b", 0.5, 0.5, 0.5]], "relaxed_in": "r²SCAN", "starting_structure": "a calculated one from the Materials Project"}, "ground_state": {"method": "r²SCAN", "program": "dft", "energy_above_hull_meV_per_atom": 20, "magnetic_order": "ferromagnetic", "kind_of_order_is_decided_in_this_method": false}, "notes_on_the_results": {"notes": ["The calculation in r²SCAN gave no ordering temperature. In this calculation the moments die, so there is nothing to couple.", "The remaining notes are on the crystal's structure and ground state.", "The crystal lies 20 meV per atom above another structure of this formula, one from OQMD in space group I4/mmm.", "The magnetic order is undecided, since the lowest states are too close to rank with confidence. DFT often gives a metal weak moments that the real one lacks, so this one's may not be real.", "The moments vanish in a run with spin–orbit coupling, so the magnetic order that is given may exist only without it."]}, "run_times": {"this_calculation": ["r²SCAN single point (4 atoms, 6×6×6 k-mesh, spin-polarised, light settings): 4 s on 4 vCPUs (Intel Xeon)."]}}